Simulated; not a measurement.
{"film": "amorphous In–La oxide (In:La = 5:1)", "defect": "an oxygen vacancy", "series": "Oxygen vacancies in amorphous In–La oxide (In:La = 5:1), from site to site", "method": "Plane-wave PAW DFT in our DFT code, at the one k-point (¼, ¼, ¼) and at the film's own fixed lattice. r²SCAN found the structures, with the middle of a smooth cutoff at 330 eV in the searches and then at 540 eV. HSE06, DD-PBE0 and HISS are single points at those structures, at 510 eV. DD-PBE0 has 1/ε∞ = 0.245 of exact exchange, by the film's calculated ε∞, and HISS is a double range-separated hybrid. An even number of electrons was relaxed without spin, and then tested for a lower magnetic state in r²SCAN, but in the hybrids only at saddles with a narrow gap. \"HSE06, relaxed\" is no single point, but has each structure converged again in HSE06. At each charge DFT relaxed starting structures about the site, and for a full shell that stayed there a learned potential proposed more. The lowest form at the site was taken, which needn't be the lowest in the cell. Where hops were searched, it then settled, step by step, into any lower minimum that it reaches with its electrons kept, either over less than 0.2 eV or, if that minimum is no hop away, by a way no higher than its lowest hop. Values are for the settled form unless they say otherwise. A vacancy lies at that O site of the perfect film which is left over when all O are matched to those by the least movement, so it can move while trapped electrons stay on some of the same metals. An ionised one often settles at another site, and its main level then includes that move. Annealing, which wasn't done, would let an ionised one find lower sites and the glass close up further about it, and so raise its levels. Where no other start held two electrons, some moved metals or an O by 1 to 3 Å to make room for them, and how fast such a form arises is unknown. A formation energy has the Fermi level at the conduction edge, counts O from ½O₂ and H from ½H₂ at rest, and has Kumagai and Oba's correction for a charge's images. A level (q/q′) is the Fermi level at which those charges tie. Levels are counted from the same method's conduction edge in the perfect cell, with its atoms at rest, so a negative one is in the gap and a positive one in the band. That edge is at Γ, from a 2×2×2 mesh. Electrons that spread over more than a quarter of the atoms are the band's, and give no value. Atoms' shares and charges, lengths and harmonic wavenumbers are r²SCAN's. A free energy adds the ideal gas and three modes for each atom that comes or goes, and no other change in the film's vibrations or edges. To see whether the glass itself had relaxed, each full shell's form was undone, with any missing O put back in the best of up to 25 holes. A form one hop away wasn't, and may include such a gain. It's the end of one of the lowest few hops, and others may end lower. A metal counts as bonded to O and to H within 2.65 and 2.45 Å for In and 3.2 and 2.9 Å for La. A bond to O is broken or made if it passes that by 0.15 Å on both sides. Coordinates are in Å from the O, the vacant site, the H or the middle of two H.", "film's_making": "The film is modelled by 6 cubic and periodic cells of 150 atoms, with no surface and no hydrogen of their own. They're fully oxidised (In at +3, La at +3), so no cation dopes them, and they have no carriers. A learned potential cooled each from a melt, at 30 K/ps from 1,900 to 700 K, at no pressure. Its cations began mixed at random, and cells so small can't show whether they would separate. r²SCAN relaxed the cells to zero pressure, though a cube keeps a shear stress, mostly of 1 to 2 GPa, and aged them: it put a vacancy (neutral, and +2) or a proton at each O, or a hydride beside each metal atom, relaxed, undid that and relaxed again, and kept forms that were over 0.04 eV lower with no O–O or metal–metal bond. A wider search can still find lower ones. A sputtered or ALD film isn't made so, and its structure may differ.", "known_errors": "A random sample of defects was repeated, across some tens of amorphous oxides of In or Sn with various other cations. At the same structures, 34 r²SCAN levels differed in VASP by 0.03 eV, and 70 formation energies by 0.05 (root mean squares; 2 and 4% of the gap). From each method's conduction edge, 136 levels lay on average 0.53 eV higher in r²SCAN than in the RPA with G₀W₀'s edge, and 0.38 higher in HSE06 (20 and 14% of G₀W₀'s gap). DD-PBE0's and HISS's differed from the RPA's by 2 and 4% of it (root mean squares), though their gaps are 19 and 23% wider. None of those was a one-electron level, or that of a hydroxyl's own search. The following tests are of the same methods in amorphous In–Ga–Zn oxides, and not in this film. At 34 sites r²SCAN's search was repeated with twice the effort and another seed. Of their 60 forms, 49 kept their energy within 0.05 eV. Seven came out lower, by up to 0.4 eV (about 30% of r²SCAN's gap), and four higher, by up to 0.75. Forms in five compositions were relaxed again in cells eight times as large, in r²SCAN at the lower cutoff and with no new search. Some bare vacancies then gave their electrons to the band, and fell by 0.4 to 1.5 eV (30% of r²SCAN's gap or more), so the small cell can hold forms that a film wouldn't. They were all three neutral ones whose filled level lay within 0.3 eV of the conduction edge, three of 13 from there to 0.7, and seven of nine at +1 within 0.6, but none of 13 deeper forms. With electrons kept at the defect, 39 levels moved by 0.05 eV (root mean square; 4% of that gap), and 81 formation energies by 0.06, but 20 others, in which more than five atoms move over 0.5 Å, by 0.18 (15%). Where the ionised vacancy barely stays at its site, how far it settles depends on the search. ", "lab_check": "Nothing that this method gives for defects in this film has been checked against measurements. Against six measured amorphous oxides with Sn or Mg, HSE06's gaps were on average 31% too narrow, and HISS's and DD-PBE0's 12 and 15% off (root mean squares). What follows is of the same method in oxides of In, Ga and Zn alone. We found no measured thermodynamic level or formation energy of this defect in an amorphous film, so those and their trends with composition are unchecked. In crystalline ZnO, each method makes the vacancy deep, with no stable +1 charge, as is observed. Its filled level's depth there was 32% (1.0 eV) less than its absorption peak's energy in HSE06, which misses our bar of 0.8 eV, and 9 to 11% less in DD-PBE0 and HISS. With no bar set, 53 neutral vacancies' filled levels in amorphous InGaZnO₄ were compared with the mean optical depths of states in two sorts of transistor, which were put down to vacancies only by comparison with DFT. On average HSE06's were 17 and 31% too shallow, DD-PBE0's 36 and 13% too deep, and HISS's within 15%. HSE06's gap of amorphous InGaZnO₄ is 21% under measured ones, and DD-PBE0's and HISS's are 8 to 9% over.", "cell": {"atoms": "In50 La10 O90", "side_Å": 12.79, "film's_density_g/cm³": 6.82}, "site": "cell 5, site 95 (In3La), an O that was chosen at random, apart from its cell's others", "that_O_in_the_perfect_film": {"its_metals_(and_how_many_O_each_has)": "In at 2.13 Å (6 O), In at 2.13 Å (5 O), In at 2.16 Å (5 O), La at 3.06 Å (9 O)", "Bader_charge_e": -1.3, "electron's_potential_energy_over_the_mean_at_O_eV": 0.07, "atoms_within_3.5_Å_xyz": "O 0.00 0.00 0.00; In -1.01 -0.56 1.79; In 2.10 0.18 0.30; In 0.04 -1.27 -1.74; O 1.96 -1.74 -0.91; O -1.02 1.79 1.92; O -1.78 -0.22 -2.39; O 2.29 1.63 -1.19; La 0.32 3.04 0.05; O -2.43 -1.88 0.26; O 1.86 1.93 1.55; O -0.28 -2.61 2.15; O 0.97 -0.14 -3.32; O 2.86 -1.00 1.74"}, "cell's_gap_eV": {"r²SCAN": 1.55, "HSE06": 2.46, "DD-PBE0": 3.11, "HISS": 3.3, "HSE06, relaxed": 2.57}, "calculated_static_permittivity_in_the_correction": 17.0, "charges": [{"charge": "+2", "starting_structures": "28, of which 3 went to another place or bonding", "film's_change": {"furthest_move": "O by 1.42 Å", "move_over_0.5_Å": "2 O and 1 In", "bonds_broken": "3 In–O and 1 La–O", "bonds_made": "3 In–O"}, "atoms_within_3.5_Å_xyz": "In -1.12 -0.71 1.98; O -0.97 1.45 1.66; O 1.77 -1.46 -0.74; In 2.47 0.33 0.33; In 0.21 -1.57 -2.12; O -1.55 -0.31 -2.27; O -2.31 -1.80 0.32; O 2.26 1.70 -1.22; O 1.86 2.02 1.48; La 0.44 3.22 -0.09; O -0.27 -2.65 2.18", "formation_energy_eV": {"r²SCAN": 3.04, "HSE06": 3.15, "DD-PBE0": 3.76, "HISS": 4.18}, "of_which_the_images'_correction_in_r²SCAN_eV": 0.26, "a_lower_form_one_hop_away": {"hop": "the vacancy moves", "barrier_in_r²SCAN_eV": 0.35, "formation_energy_eV": {"r²SCAN": 2.71, "HSE06": 2.67, "DD-PBE0": 3.28, "HISS": 3.57, "HSE06, relaxed": 2.73}}}, {"charge": "+1", "starting_structures": "5, of which 2 gave electrons to the conduction band", "trapped_electrons": {"of_the_highest_filled_level": "In with 4 O has 22% (and gains 0.38 e), In with 5 O has 15% (and gains 0.29 e)", "closest_of_those_metals": "In–In at 3.09 Å, against 3.53 in the perfect film"}, "film's_change": {"furthest_move": "O by 0.88 Å", "move_over_0.5_Å": "3 O and 1 In", "bonds_broken": "4 In–O", "bonds_made": "2 In–O and 1 La–O"}, "trapped_electrons'_Kohn–Sham_level_eV": {"r²SCAN": -0.72, "HSE06": -1.21, "DD-PBE0": -1.85, "HISS": -1.76, "HSE06, relaxed": -1.17}, "formation_energy_eV": {"r²SCAN": 3.53, "HSE06": 3.45, "DD-PBE0": 3.76, "HISS": 4.14, "HSE06, relaxed": 3.48}, "of_which_the_images'_correction_in_r²SCAN_eV": 0.11}, {"charge": "0", "starting_structures": "32, of which 1 gave electrons to the conduction band", "trapped_electrons": {"of_the_highest_filled_level": "In with 4 O has 19% (and gains 0.59 e), In with 4 O has 18% (and gains 0.57 e)", "closest_of_those_metals": "In–In at 2.80 Å, against 3.53 in the perfect film"}, "film's_change": {"furthest_move": "O by 0.89 Å", "move_over_0.5_Å": "2 O and 3 In", "bonds_broken": "4 In–O", "bonds_made": "2 In–O and 1 La–O"}, "atoms_within_3.5_Å_xyz": "In 1.42 0.09 0.46; In -0.92 -0.74 1.74; O 1.87 1.37 -1.14; O 1.77 -1.71 -0.92; In 0.14 -1.67 -2.19; O -1.62 -0.32 -2.33; O -0.89 2.25 1.87; O -2.41 -1.91 0.23; O 1.92 1.90 1.63; La 0.49 3.30 0.10; O 2.83 -0.86 1.68", "trapped_electrons'_Kohn–Sham_level_eV": {"r²SCAN": -0.89, "HSE06": -1.44, "DD-PBE0": -2.08, "HISS": -1.97, "HSE06, relaxed": -1.49}, "formation_energy_eV": {"r²SCAN": 3.13, "HSE06": 2.82, "DD-PBE0": 2.84, "HISS": 3.17, "HSE06, relaxed": 2.85}}], "level_(+2/0)_from_the_conduction_edge_eV": {"r²SCAN": 0.05, "HSE06": -0.16, "DD-PBE0": -0.46, "HISS": -0.51}, "that_level_with_the_lower_forms_one_hop_away_eV": {"r²SCAN": 0.21, "HSE06": 0.08, "DD-PBE0": -0.22, "HISS": -0.2, "HSE06, relaxed": 0.06}, "stable_charge_at_the_conduction_edge,_before_any_hop": {"r²SCAN": "+2", "HSE06": "0", "DD-PBE0": "0", "HISS": "0"}, "those_methods_agree_on_it": false, "levels_with_every_charge_at_the_chosen_site_eV": {"(+2/+1)": {"r²SCAN": 0.49, "HSE06": 0.29, "DD-PBE0": 0.01, "HISS": -0.04}, "(+1/0)": {"r²SCAN": -0.4, "HSE06": -0.62, "DD-PBE0": -0.92, "HISS": -0.97, "HSE06, relaxed": -0.63}}, "correlation_energy_U_there,_the_second_electron's_level_less_the_first's_eV": {"r²SCAN": -0.89, "HSE06": -0.92, "DD-PBE0": -0.93, "HISS": -0.93}, "repeats": [{"method": "Exact exchange with RPA correlation in our DFT code, on r²SCAN's orbitals, with a screening cutoff of 200 eV and at the same k-point and structures. The program warns of so coarse a mesh, but in one InGaZnO₄ cell a 2×2×2 one moved a level and two barriers by under 0.01 eV (about 1% of a barrier). The gap and the edge are G₀W₀'s, on r²SCAN, with a 2×2×2 mesh and a screening cutoff of 100 eV, and the images' correction is r²SCAN's.", "cell's_gap_eV": 2.7, "level_(+2/0)_from_the_conduction_edge_eV": -0.45}], "notes": ["At charge +2, relaxing in HSE06 led to another structure, with a move of 0.8 Å, so that has no value.", "At charge +1, the program warns of unconfirmed_state in HSE06, DD-PBE0, HISS and relaxed HSE06.", "In HSE06, the other charge is the stable one after that hop.", "HSE06's relaxation of the perfect film moved an atom by 0.6 Å, so its formation energies may include a change of the film's own."], "note_on_the_runs": "A run of rough relaxations has up to four, with the time of all and the steps of the longest.", "run_times": ["rough r²SCAN relaxations of a search, in our DFT code, 30 runs (149 to 150 atoms): 89 to 2,581 s each on 4 vCPUs (AMD EPYC, Intel Xeon).", "relaxations with a learned potential, and not DFT, 2 runs (149 atoms): 5 to 7 s each on one shared H100.", "r²SCAN relaxation and single point, in our DFT code, 5 runs (149 to 150 atoms): 164 to 1,042 s each on 8 vCPUs (AMD EPYC, Intel Xeon).", "single points in HSE06, DD-PBE0, HISS, with the search for lower states, in our DFT code, 4 runs (149 to 150 atoms): 565 to 5,181 s each on 16 vCPUs (AMD EPYC, Intel Xeon).", "HSE06 relaxation and single point, in our DFT code, 4 runs (149 to 150 atoms): 410 to 2,802 s each on 16 vCPUs (AMD EPYC, Intel Xeon).", "the molecule O₂ in each method, in our DFT code (2 atoms): 634 s on 8 vCPUs (Intel Xeon).", "r²SCAN force constants by finite differences, in our DFT code (150 atoms): 238 s on 8 vCPUs (Intel Xeon).", "single point with r²SCAN, then GW, in our DFT code (150 atoms): 38 s on one H100.", "single point with r²SCAN, then the RPA, in our DFT code, 2 runs (149 atoms): 84 to 90 s each on one H100.", "single points in r²SCAN, HSE06, DD-PBE0, HISS, with the search for lower states, in our DFT code (150 atoms): 6,931 s on 32 vCPUs (Intel Xeon).", "single points in HSE06, with the search for lower states, in our DFT code (150 atoms): 34 s on one H100."]}